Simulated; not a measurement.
{"material": "Zr₃In on GaP(001)", "family": "metallic compounds on III–V and II–VI semiconductors", "design": {"semiconductor": "GaP", "face": "(001)", "contact": "Zr3In"}, "name": "Zr₃In on GaP(001)", "semiconductor": "GaP", "semiconductor_face": "(001)", "contact": "Zr3In", "contact_structure": "relaxed from COD 1539279", "contact_space_group": "Pm-3m", "spin": "none, so any magnetic order is left out", "terminating_element": null, "segregated_element": null, "method": "Periodic cells of alternating semiconductor and contact, each with two interfaces and its own orientation of the contact, which takes the strain. The learned potential PET-MAD chose each cell's endings and arrangement. Our DFT code then relaxed all but the semiconductor's middle in r²SCAN (PAW, 480 eV). A barrier joins r²SCAN's Fermi level to the bulk's HSE06 band edges through the electrostatic potential in that middle, with spin–orbit coupling in the valence edge. It and the interface energy are means of the cell's two interfaces. The interface energy is against the bulk semiconductor and the strained contact, whose strain energy is the learned potential's, at the chemical potentials given, which are in the middle of any range that is left free, and against the pure element for any added atoms. That with no reservoir has each cell at the potentials that favour it least, of those that the two crystals allow. A relaxation has settled once its forces are under 0.12 eV/Å and the next step promises under 0.03 eV, or once they are under 0.35 eV/Å and two steps have gained under 0.03 eV.", "check_against_measurements": {"summary": "This method failed its comparison with measurements on such contacts. Against 47 published barriers of cleanly laid contacts on III–V crystals, nearly all pure metals and two on an antimony-covered face, it was 0.30 eV off (root mean square), and 0.19 eV too low on average. The difference between two contacts on one crystal was 0.22 eV off, which is worse than the 0.17 eV of predicting none, though the difference between two semiconductors under one metal did beat that. These compounds, the ordered alloys and interface energies are unchecked. So these values are this method's, and aren't known to be a real contact's.", "properties": {}}, "notes": ["every interface is clean and at 0 K; the search lets the outer 3 to 4 Å of each crystal mix, which for a reactive metal can take up most or all of the contact, as that may be only 11 Å thick", "the search is short and can miss the lowest arrangement, and the barriers have no image lowering or band bending", "the k-mesh is shifted to leave out the zone's centre, so states at a band's very edge aren't sampled; a negative barrier means that the Fermi level lies in the band, and its size is rough", "VASP supplied the band edges' small steps from the k-mesh to the true extrema, and the spin–orbit shift"], "caution": "Some of these results are doubtful; see the notes after them.", "electron_barrier_eV": 1.03, "hole_barrier_eV": 1.21, "hse06_band_gap_eV": 2.23, "interface_energy_J_per_m2": -0.79, "interface_energy_with_no_reservoir_J_per_m2": -0.31, "values_are": "means over the cells", "cells_without_a_result": 0, "barrier_standard_error_eV": 0.14, "barrier_standard_error_is": "from the difference between a cell's two interfaces", "chemical_potentials_against_the_elements_eV": {"Ga": -0.53, "P": -0.53, "Zr": -0.2, "In": -0.61}, "cells": [{"contact_face": "(110)", "contact_strains_percent": [5.7, -0.3], "area_angstrom2": 89.1, "formula": "Ga54In12P62Zr43", "electron_barrier_eV": 1.14, "hole_barrier_eV": 1.1, "interface_energy_J_per_m2": -0.91, "rough_electron_barriers_at_the_semiconductors_upper_and_lower_faces_from_the_field_in_its_middle_eV": [1.21, 1.06], "k_mesh": [4, 2, 1], "largest_force_eV_per_angstrom": 0.107, "relaxation_settled": true, "thickest_mixed_layer_angstrom": 2.8, "contact_atoms": 55, "contact_atoms_over_3.6_angstrom_from_the_semiconductors": 21, "structure_from_the_learned_potential": {"lattice_angstrom": [[7.707, 0.0, 0.0], [0.0, 11.561, 0.0], [2.9, 3.542, 39.935]], "species": ["Zr", "Zr", "Zr", "Zr", "Zr", "Zr", "In", "In", "In", "Zr", "Zr", "Zr", "P", "P", "P", "Zr", "Zr", "Zr", "P", "Ga", "Zr", "P", "P", "Zr", "Zr", "P", "Zr", "Ga", "Ga", "Ga", "Ga", "Ga", "P", "P", "P", "P", "P", "P", "Ga", "Ga", "Ga", "Ga", "Ga", "Ga", "P", "P", "P", "P", "P", "P", "Ga", "Ga", "Ga", "Ga", "Ga", "Ga", "P", "P", "P", "P", "P", "P", "Ga", "Ga", "Ga", "Ga", "Ga", "Ga", "P", "P", "P", "P", "P", "P", "Ga", "Ga", "Ga", "Ga", "Ga", "Ga", "P", "P", "P", "P", "P", "P", "Ga", "Ga", "Ga", "Ga", "Ga", "Ga", "P", "P", "P", "P", "P", "P", "Ga", "Ga", "Ga", "Ga", "Ga", "Ga", "P", "P", "P", "P", "P", "P", "Ga", "Ga", "Ga", "Ga", "Ga", "Ga", "P", "P", "P", "P", "P", "P", "Ga", "Ga", "Ga", "Ga", "Ga", "Ga", "Zr", "P", "P", "Zr", "P", "P", "Zr", "Zr", "P", "Zr", "Zr", "Zr", "P", "P", "Zr", "Zr", "In", "In", "In", "Zr", "Zr", "Zr", "Zr", "Zr", "Zr", "In", "In", "In", "Zr", "Zr", "Zr", "Zr", "Zr", "Zr", "Zr", "Zr", "Zr", "In", "In", "In", "Zr", "Zr", "Zr"], "cartesian_positions_angstrom": [[0.972, 1.088, -17.724], [1.021, 6.872, -17.532], [6.136, 5.017, -17.586], [3.694, 8.956, -17.386], [3.619, 3.153, -17.563], [6.178, 10.874, -17.58], [6.212, 2.202, -16.381], [3.551, 6.134, -16.119], [1.026, 9.56, -16.169], [3.203, 0.262, -15.896], [6.113, 7.824, -15.669], [1.181, 3.584, -15.653], [7.531, 5.73, -15.463], [5.451, 10.353, -15.141], [3.548, 2.625, -14.935], [0.21, 0.406, -14.677], [5.314, 4.469, -14.369], [3.381, 9.05, -14.116], [7.285, 2.736, -13.647], [2.672, 5.112, -13.579], [5.118, 0.962, -13.618], [5.628, 7.297, -13.041], [2.421, -0.226, -13.223], [7.436, 9.338, -13.261], [7.721, 5.23, -12.826], [1.736, 7.413, -12.83], [2.037, 2.35, -12.696], [4.422, 4.133, -11.725], [7.095, 0.177, -11.741], [3.783, 7.591, -11.471], [4.131, 11.432, -11.378], [0.013, 7.604, -11.094], [3.817, 2.039, -10.377], [0.134, 1.98, -10.418], [7.614, 9.75, -10.296], [7.673, 5.562, -10.13], [3.883, 5.737, -10.095], [3.808, 9.541, -10.127], [5.871, 2.028, -9.033], [1.905, 1.902, -8.882], [1.911, 5.721, -8.803], [1.858, 9.641, -8.838], [5.786, 5.806, -8.742], [5.751, 9.641, -8.795], [5.792, 0.085, -7.578], [1.898, 7.695, -7.499], [1.938, 11.557, -7.5], [1.924, 3.801, -7.472], [5.782, 3.83, -7.492], [5.796, 7.738, -7.431], [3.881, 0.01, -6.145], [3.856, 3.838, -6.123], [3.836, 7.715, -6.118], [-0.008, 0.015, -6.146], [-0.002, 3.844, -6.12], [0.009, 7.709, -6.093], [3.854, 1.927, -4.769], [3.854, 5.781, -4.769], [3.854, 9.634, -4.769], [0.0, 1.927, -4.769], [0.0, 5.781, -4.769], [0.0, 9.634, -4.769], [5.781, 9.634, -3.406], [5.781, 1.927, -3.406], [5.781, 5.781, -3.406], [1.927, 9.634, -3.406], [1.927, 1.927, -3.406], [1.927, 5.781, -3.406], [5.781, 0.0, -2.044], [5.781, 3.854, -2.044], [5.781, 7.708, -2.044], [1.927, 0.0, -2.044], [1.927, 3.854, -2.044], [1.927, 7.708, -2.044], [0.0, 7.708, -0.681], [0.0, 0.0, -0.681], [0.0, 3.854, -0.681], [3.854, 7.708, -0.681], [3.854, 0.0, -0.681], [3.854, 3.854, -0.681], [0.0, 9.634, 0.681], [0.0, 1.927, 0.681], [0.0, 5.781, 0.681], [3.854, 9.634, 0.681], [3.854, 1.927, 0.681], [3.854, 5.781, 0.681], [1.927, 5.781, 2.044], [1.927, 9.634, 2.044], [1.927, 1.927, 2.044], [5.781, 5.781, 2.044], [5.781, 9.634, 2.044], [5.781, 1.927, 2.044], [1.927, 7.708, 3.406], [1.927, 0.0, 3.406], [1.927, 3.854, 3.406], [5.781, 7.708, 3.406], [5.781, 0.0, 3.406], [5.781, 3.854, 3.406], [3.854, 3.854, 4.769], [3.854, 7.708, 4.769], [3.854, 0.0, 4.769], [7.708, 3.854, 4.769], [7.708, 7.708, 4.769], [7.708, 0.0, 4.769], [3.875, 5.775, 6.137], [3.881, 9.628, 6.157], [3.84, 1.942, 6.138], [7.68, 5.777, 6.116], [7.718, 9.625, 6.139], [7.689, 1.932, 6.122], [1.911, 5.777, 7.42], [1.903, 1.849, 7.471], [5.769, 1.976, 7.496], [1.937, 9.665, 7.497], [5.819, 9.617, 7.539], [5.794, 5.797, 7.532], [5.737, 0.031, 8.778], [1.997, 7.682, 8.782], [1.834, 3.778, 8.842], [1.846, 11.558, 8.946], [5.777, 3.906, 8.942], [5.904, 7.704, 9.026], [3.727, 4.512, 9.997], [3.86, 6.958, 10.019], [7.706, 4.676, 10.149], [3.876, 11.389, 10.224], [7.531, 0.439, 10.251], [0.282, 7.266, 10.29], [2.039, 2.751, 11.536], [4.589, 1.539, 11.876], [6.374, 10.278, 11.969], [5.896, 7.827, 12.105], [3.219, 7.97, 12.144], [1.812, 0.377, 12.483], [4.884, 4.03, 12.398], [1.004, 9.367, 12.466], [7.473, 3.716, 12.392], [3.971, 10.495, 12.882], [6.982, 1.098, 12.917], [1.309, 5.903, 12.795], [2.666, 3.912, 13.856], [-0.018, 7.61, 14.041], [3.891, 1.668, 14.462], [6.421, 9.787, 14.657], [4.016, 7.745, 14.702], [1.343, 11.386, 14.948], [6.403, 3.538, 14.911], [3.878, 4.792, 15.965], [1.398, 2.856, 16.099], [1.344, 8.529, 16.089], [6.502, 6.496, 16.002], [6.523, 0.856, 16.294], [3.931, 10.506, 16.291], [3.942, 1.903, 17.618], [6.543, 9.494, 17.694], [1.369, 5.702, 17.599], [6.551, 3.782, 17.828], [1.391, 11.488, 17.877], [3.942, 7.596, 17.695], [3.965, 10.489, 19.323], [6.513, 6.67, 19.198], [1.4, 2.816, 19.252], [6.537, 0.9, 19.366], [1.405, 8.59, 19.261], [3.944, 4.741, 19.166], [1.391, 11.48, 20.981], [3.952, 7.587, 20.892], [6.536, 3.79, 20.907], [4.003, 1.812, 20.736], [6.508, 9.565, 20.771], [1.345, 5.72, 20.627]]}, "structure_relaxed_in_r2scan": {"lattice_angstrom": [[7.707, 0.0, 0.0], [0.0, 11.561, 0.0], [2.833, 3.545, 39.987]], "species": ["Zr", "Zr", "Zr", "Zr", "Zr", "Zr", "In", "In", "In", "Zr", "Zr", "Zr", "P", "P", "P", "Zr", "Zr", "Zr", "P", "Ga", "Zr", "P", "P", "Zr", "Zr", "P", "Zr", "Ga", "Ga", "Ga", "Ga", "Ga", "P", "P", "P", "P", "P", "P", "Ga", "Ga", "Ga", "Ga", "Ga", "Ga", "P", "P", "P", "P", "P", "P", "Ga", "Ga", "Ga", "Ga", "Ga", "Ga", "P", "P", "P", "P", "P", "P", "Ga", "Ga", "Ga", "Ga", "Ga", "Ga", "P", "P", "P", "P", "P", "P", "Ga", "Ga", "Ga", "Ga", "Ga", "Ga", "P", "P", "P", "P", "P", "P", "Ga", "Ga", "Ga", "Ga", "Ga", "Ga", "P", "P", "P", "P", "P", "P", "Ga", "Ga", "Ga", "Ga", "Ga", "Ga", "P", "P", "P", "P", "P", "P", "Ga", "Ga", "Ga", "Ga", "Ga", "Ga", "P", "P", "P", "P", "P", "P", "Ga", "Ga", "Ga", "Ga", "Ga", "Ga", "Zr", "P", "P", "Zr", "P", "P", "Zr", "Zr", "P", "Zr", "Zr", "Zr", "P", "P", "Zr", "Zr", "In", "In", "In", "Zr", "Zr", "Zr", "Zr", "Zr", "Zr", "In", "In", "In", "Zr", "Zr", "Zr", "Zr", "Zr", "Zr", "Zr", "Zr", "Zr", "In", "In", "In", "Zr", "Zr", "Zr"], "cartesian_positions_angstrom": [[1.012, 1.123, -17.757], [1.037, 6.913, -17.552], [6.142, 5.023, -17.63], [3.732, 8.986, -17.431], [3.598, 3.184, -17.536], [6.192, 10.843, -17.57], [6.172, 2.166, -16.419], [3.524, 6.156, -16.088], [1.032, 9.584, -16.204], [3.266, 0.274, -15.938], [6.124, 7.821, -15.671], [1.139, 3.546, -15.687], [7.537, 5.722, -15.512], [5.542, 10.354, -15.071], [3.492, 2.668, -14.908], [0.243, 0.442, -14.7], [5.34, 4.464, -14.428], [3.272, 9.094, -14.239], [7.3, 2.764, -13.612], [2.643, 5.082, -13.577], [5.139, 1.006, -13.679], [5.637, 7.316, -13.1], [2.451, -0.182, -13.278], [7.537, 9.372, -13.276], [7.682, 5.309, -12.881], [1.779, 7.433, -12.838], [1.987, 2.362, -12.662], [4.398, 4.129, -11.767], [7.114, 0.179, -11.741], [3.808, 7.609, -11.51], [4.18, 11.509, -11.388], [-0.101, 7.636, -11.158], [3.819, 2.079, -10.342], [0.113, 2.004, -10.411], [7.64, 9.774, -10.278], [7.677, 5.578, -10.185], [3.883, 5.746, -10.128], [3.839, 9.572, -10.169], [5.87, 2.028, -9.017], [1.901, 1.886, -8.894], [1.908, 5.735, -8.846], [1.887, 9.638, -8.868], [5.793, 5.795, -8.782], [5.763, 9.638, -8.809], [5.785, 0.08, -7.563], [1.906, 7.697, -7.511], [1.945, 11.546, -7.498], [1.916, 3.812, -7.497], [5.781, 3.84, -7.485], [5.793, 7.725, -7.45], [3.878, 0.005, -6.146], [3.844, 3.841, -6.136], [3.836, 7.713, -6.132], [-0.006, 0.01, -6.154], [0.003, 3.847, -6.128], [0.012, 7.709, -6.112], [3.854, 1.927, -4.769], [3.854, 5.781, -4.769], [3.854, 9.634, -4.769], [0.0, 1.927, -4.769], [0.0, 5.781, -4.769], [0.0, 9.634, -4.769], [5.781, 9.634, -3.406], [5.781, 1.927, -3.406], [5.781, 5.781, -3.406], [1.927, 9.634, -3.406], [1.927, 1.927, -3.406], [1.927, 5.781, -3.406], [5.781, 0.0, -2.044], [5.781, 3.854, -2.044], [5.781, 7.708, -2.044], [1.927, 0.0, -2.044], [1.927, 3.854, -2.044], [1.927, 7.708, -2.044], [0.0, 7.708, -0.681], [0.0, 0.0, -0.681], [0.0, 3.854, -0.681], [3.854, 7.708, -0.681], [3.854, 0.0, -0.681], [3.854, 3.854, -0.681], [0.0, 9.634, 0.681], [0.0, 1.927, 0.681], [0.0, 5.781, 0.681], [3.854, 9.634, 0.681], [3.854, 1.927, 0.681], [3.854, 5.781, 0.681], [1.927, 5.781, 2.044], [1.927, 9.634, 2.044], [1.927, 1.927, 2.044], [5.781, 5.781, 2.044], [5.781, 9.634, 2.044], [5.781, 1.927, 2.044], [1.927, 7.708, 3.406], [1.927, 0.0, 3.406], [1.927, 3.854, 3.406], [5.781, 7.708, 3.406], [5.781, 0.0, 3.406], [5.781, 3.854, 3.406], [3.854, 3.854, 4.769], [3.854, 7.708, 4.769], [3.854, 0.0, 4.769], [7.708, 3.854, 4.769], [7.708, 7.708, 4.769], [7.708, 0.0, 4.769], [3.867, 5.778, 6.126], [3.884, 9.628, 6.16], [3.834, 1.938, 6.132], [7.686, 5.779, 6.115], [7.722, 9.623, 6.148], [7.693, 1.937, 6.115], [1.912, 5.743, 7.435], [1.899, 1.843, 7.484], [5.77, 1.976, 7.48], [1.948, 9.658, 7.52], [5.82, 9.647, 7.557], [5.787, 5.824, 7.516], [5.745, 0.06, 8.796], [1.996, 7.646, 8.795], [1.867, 3.764, 8.876], [1.862, 11.552, 8.95], [5.822, 3.921, 8.878], [5.885, 7.725, 9.018], [3.814, 4.415, 10.042], [3.851, 6.938, 10.07], [7.702, 4.697, 10.179], [3.876, 11.472, 10.256], [7.56, 0.512, 10.247], [0.245, 7.282, 10.3], [1.959, 2.82, 11.598], [4.536, 1.714, 11.848], [6.315, 10.298, 11.991], [5.843, 7.817, 12.086], [3.159, 7.995, 12.151], [1.814, 0.436, 12.563], [4.857, 4.309, 12.557], [0.948, 9.37, 12.451], [7.39, 3.764, 12.387], [3.922, 10.466, 12.864], [6.916, 1.138, 12.914], [1.217, 5.877, 12.833], [2.592, 3.948, 13.909], [-0.064, 7.628, 14.044], [3.753, 1.655, 14.418], [6.356, 9.79, 14.681], [3.978, 7.698, 14.651], [1.245, 11.367, 14.962], [6.334, 3.531, 14.934], [3.828, 4.837, 16.02], [1.326, 2.884, 16.084], [1.315, 8.503, 16.093], [6.492, 6.503, 16.032], [6.43, 0.869, 16.314], [3.88, 10.545, 16.311], [3.882, 1.936, 17.615], [6.508, 9.533, 17.704], [1.326, 5.711, 17.59], [6.501, 3.822, 17.885], [1.347, 11.537, 17.9], [3.942, 7.616, 17.711], [3.931, 10.52, 19.33], [6.513, 6.745, 19.28], [1.364, 2.852, 19.307], [6.465, 0.929, 19.367], [1.396, 8.629, 19.252], [3.934, 4.787, 19.208], [1.352, 11.513, 21.002], [3.906, 7.62, 20.918], [6.5, 3.82, 20.948], [3.982, 1.828, 20.731], [6.454, 9.622, 20.783], [1.33, 5.76, 20.622]]}}, {"contact_face": "(100)", "contact_strains_percent": [-3.5, -3.5], "area_angstrom2": 74.3, "formula": "Ga40In12P46Zr41", "electron_barrier_eV": 0.92, "hole_barrier_eV": 1.32, "interface_energy_J_per_m2": -0.67, "rough_electron_barriers_at_the_semiconductors_upper_and_lower_faces_from_the_field_in_its_middle_eV": [1.18, 0.66], "depth_of_the_deepest_atom_whose_bonding_differs_from_the_bulks_angstrom": 3.9, "k_mesh": [4, 4, 1], "largest_force_eV_per_angstrom": 0.058, "relaxation_settled": true, "thickest_mixed_layer_angstrom": 3.3, "contact_atoms": 53, "contact_atoms_over_3.6_angstrom_from_the_semiconductors": 24, "structure_from_the_learned_potential": {"lattice_angstrom": [[3.854, 7.707, 0.0], [-7.707, 3.854, 0.0], [5.002, 1.043, 38.508]], "species": ["In", "In", "In", "In", "Zr", "Zr", "Zr", "Zr", "P", "P", "P", "P", "P", "Zr", "Zr", "Zr", "Zr", "Zr", "Ga", "Ga", "Ga", "Ga", "Zr", "Ga", "P", "P", "P", "P", "P", "Ga", "Ga", "Ga", "Ga", "Ga", "P", "P", "P", "P", "P", "Ga", "Ga", "Ga", "Ga", "Ga", "P", "P", "P", "P", "P", "Ga", "Ga", "Ga", "Ga", "Ga", "P", "P", "P", "P", "P", "Ga", "Ga", "Ga", "Ga", "Ga", "P", "P", "P", "P", "P", "Ga", "Ga", "Ga", "Ga", "Ga", "P", "P", "P", "P", "P", "Ga", "Ga", "Ga", "Ga", "Ga", "P", "P", "P", "P", "P", "Ga", "Ga", "Ga", "Ga", "Ga", "Zr", "P", "Zr", "P", "Zr", "Zr", "Zr", "P", "P", "Zr", "Zr", "P", "P", "Zr", "Zr", "Zr", "Zr", "In", "In", "In", "In", "Zr", "Zr", "Zr", "Zr", "Zr", "Zr", "Zr", "Zr", "In", "In", "In", "In", "Zr", "Zr", "Zr", "Zr", "Zr", "Zr", "Zr", "Zr", "Zr", "Zr", "Zr", "Zr"], "cartesian_positions_angstrom": [[-2.79, 2.683, -13.624], [-1.301, 6.289, -13.646], [-4.764, 8.287, -13.613], [-6.975, 4.3, -13.456], [1.49, 7.155, -13.215], [-4.135, 5.413, -13.234], [0.154, 3.509, -13.191], [-1.792, 9.27, -13.074], [0.477, 8.985, -11.548], [0.272, 5.517, -11.429], [0.26, 2.075, -10.879], [-3.267, 9.498, -10.728], [-3.635, 5.683, -10.719], [-1.731, 3.775, -10.583], [-1.518, 7.315, -10.633], [-5.705, 4.049, -10.496], [-5.394, 7.732, -10.562], [2.516, 7.605, -10.419], [-3.241, 1.813, -9.145], [1.177, 5.781, -8.76], [-1.824, 9.511, -8.695], [-1.208, 5.72, -8.405], [-0.009, 1.901, -8.32], [-4.215, 5.702, -8.321], [-1.917, 3.66, -7.644], [1.932, 7.81, -7.648], [-5.767, 7.608, -7.682], [-5.883, 3.862, -7.61], [-1.997, 7.666, -7.363], [0.022, 7.744, -6.14], [-3.872, 3.849, -6.178], [-3.966, 7.695, -6.099], [-0.08, -0.044, -6.093], [-0.008, 3.904, -6.148], [-3.854, 1.927, -4.769], [-3.854, 5.781, -4.769], [-3.854, 9.634, -4.769], [0.0, 1.927, -4.769], [0.0, 5.781, -4.769], [1.927, 5.781, -3.406], [-1.927, 1.927, -3.406], [-1.927, 5.781, -3.406], [-1.927, 9.634, -3.406], [-5.781, 5.781, -3.406], [1.927, 7.708, -2.044], [-1.927, 3.854, -2.044], [-1.927, 7.708, -2.044], [-5.781, 3.854, -2.044], [1.927, 3.854, -2.044], [-3.854, 7.708, -0.681], [0.0, 0.0, -0.681], [0.0, 3.854, -0.681], [0.0, 7.708, -0.681], [-3.854, 3.854, -0.681], [-3.854, 9.634, 0.681], [0.0, 1.927, 0.681], [0.0, 5.781, 0.681], [0.0, 9.634, 0.681], [-3.854, 5.781, 0.681], [-1.927, 5.781, 2.044], [-1.927, 9.634, 2.044], [-5.781, 5.781, 2.044], [1.927, 5.781, 2.044], [-1.927, 1.927, 2.044], [-1.927, 7.708, 3.406], [-5.781, 3.854, 3.406], [1.927, 3.854, 3.406], [1.927, 7.708, 3.406], [-1.927, 3.854, 3.406], [0.0, 3.854, 4.769], [0.0, 7.708, 4.769], [-3.854, 3.854, 4.769], [-3.854, 7.708, 4.769], [-3.854, 11.561, 4.769], [-0.002, 5.764, 6.08], [-0.017, 9.651, 6.148], [-3.864, 5.77, 6.146], [-3.814, 9.639, 6.107], [-0.021, 1.934, 6.197], [1.943, 5.723, 7.361], [-1.887, 5.732, 7.452], [-1.934, 9.713, 7.528], [-5.777, 5.761, 7.557], [-1.99, 2.029, 7.564], [-1.916, 7.695, 8.707], [1.899, 7.613, 8.756], [1.885, 3.895, 8.9], [-1.937, 3.944, 8.98], [-5.772, 3.88, 9.042], [-3.75, 7.264, 10.064], [-0.073, 7.613, 10.122], [-0.158, 0.638, 10.123], [-3.688, 4.67, 10.46], [-0.097, 3.466, 10.491], [2.228, 5.737, 10.858], [-3.47, 1.892, 11.316], [-5.88, 3.339, 11.793], [-3.29, 8.718, 12.011], [-1.192, 1.071, 12.666], [-4.117, 6.393, 12.798], [-0.807, 7.794, 12.905], [-1.808, 5.426, 12.549], [1.546, 6.516, 13.155], [0.326, 4.251, 13.183], [-3.036, 3.346, 13.378], [-6.51, 5.536, 13.491], [-1.622, 10.052, 14.138], [-0.707, 2.468, 15.527], [-4.902, 4.513, 15.513], [-2.813, 8.358, 15.619], [1.082, 6.399, 15.624], [-5.629, 7.451, 15.764], [0.244, 9.241, 15.805], [-3.864, 11.18, 15.899], [-1.848, 5.425, 15.518], [-6.626, 5.443, 18.032], [-2.796, 3.555, 17.934], [-4.714, 9.281, 18.106], [-0.894, 7.338, 17.977], [2.008, 8.356, 18.127], [-1.816, 10.246, 18.078], [0.075, 4.46, 17.987], [-3.749, 6.394, 17.984], [-3.755, 11.229, 20.384], [0.095, 9.311, 20.363], [-5.673, 7.359, 20.379], [-1.848, 5.421, 20.352], [-0.854, 2.564, 20.359], [-4.731, 4.475, 20.364], [1.03, 6.393, 20.358], [-2.774, 8.324, 20.374], [-6.65, 5.473, 22.73], [-2.784, 3.509, 22.715], [-4.714, 9.288, 22.631], [-0.892, 7.336, 22.735], [1.996, 8.347, 22.627], [-1.839, 10.267, 22.696], [0.082, 4.478, 22.763], [-3.733, 6.365, 22.732]]}, "structure_relaxed_in_r2scan": {"lattice_angstrom": [[3.854, 7.707, 0.0], [-7.707, 3.854, 0.0], [4.983, 0.926, 38.546]], "species": ["In", "In", "In", "In", "Zr", "Zr", "Zr", "Zr", "P", "P", "P", "P", "P", "Zr", "Zr", "Zr", "Zr", "Zr", "Ga", "Ga", "Ga", "Ga", "Zr", "Ga", "P", "P", "P", "P", "P", "Ga", "Ga", "Ga", "Ga", "Ga", "P", "P", "P", "P", "P", "Ga", "Ga", "Ga", "Ga", "Ga", "P", "P", "P", "P", "P", "Ga", "Ga", "Ga", "Ga", "Ga", "P", "P", "P", "P", "P", "Ga", "Ga", "Ga", "Ga", "Ga", "P", "P", "P", "P", "P", "Ga", "Ga", "Ga", "Ga", "Ga", "P", "P", "P", "P", "P", "Ga", "Ga", "Ga", "Ga", "Ga", "P", "P", "P", "P", "P", "Ga", "Ga", "Ga", "Ga", "Ga", "Zr", "P", "Zr", "P", "Zr", "Zr", "Zr", "P", "P", "Zr", "Zr", "P", "P", "Zr", "Zr", "Zr", "Zr", "In", "In", "In", "In", "Zr", "Zr", "Zr", "Zr", "Zr", "Zr", "Zr", "Zr", "In", "In", "In", "In", "Zr", "Zr", "Zr", "Zr", "Zr", "Zr", "Zr", "Zr", "Zr", "Zr", "Zr", "Zr"], "cartesian_positions_angstrom": [[-2.829, 2.758, -13.718], [-1.287, 6.425, -13.741], [-4.79, 8.392, -13.644], [-6.945, 4.402, -13.525], [1.474, 7.35, -13.309], [-4.112, 5.51, -13.271], [0.119, 3.62, -13.129], [-1.849, 9.336, -13.079], [0.487, 9.134, -11.575], [0.481, 5.616, -11.4], [0.236, 2.045, -10.929], [-3.29, 9.465, -10.707], [-3.6, 5.662, -10.8], [-1.761, 3.731, -10.498], [-1.459, 7.317, -10.726], [-5.708, 4.02, -10.516], [-5.389, 7.66, -10.528], [2.44, 7.507, -10.406], [-3.312, 1.691, -9.216], [1.149, 5.75, -8.668], [-1.841, 9.484, -8.701], [-1.236, 5.738, -8.415], [0.021, 1.918, -8.34], [-4.202, 5.699, -8.415], [-1.92, 3.663, -7.662], [1.956, 7.839, -7.656], [-5.772, 7.567, -7.665], [-5.891, 3.876, -7.644], [-2.0, 7.662, -7.327], [0.05, 7.742, -6.137], [-3.884, 3.858, -6.215], [-3.976, 7.692, -6.09], [-0.064, -0.046, -6.114], [-0.029, 3.91, -6.154], [-3.854, 1.927, -4.769], [-3.854, 5.781, -4.769], [-3.854, 9.634, -4.769], [0.0, 1.927, -4.769], [0.0, 5.781, -4.769], [1.927, 5.781, -3.406], [-1.927, 1.927, -3.406], [-1.927, 5.781, -3.406], [-1.927, 9.634, -3.406], [-5.781, 5.781, -3.406], [1.927, 7.708, -2.044], [-1.927, 3.854, -2.044], [-1.927, 7.708, -2.044], [-5.781, 3.854, -2.044], [1.927, 3.854, -2.044], [-3.854, 7.708, -0.681], [0.0, 0.0, -0.681], [0.0, 3.854, -0.681], [0.0, 7.708, -0.681], [-3.854, 3.854, -0.681], [-3.854, 9.634, 0.681], [0.0, 1.927, 0.681], [0.0, 5.781, 0.681], [0.0, 9.634, 0.681], [-3.854, 5.781, 0.681], [-1.927, 5.781, 2.044], [-1.927, 9.634, 2.044], [-5.781, 5.781, 2.044], [1.927, 5.781, 2.044], [-1.927, 1.927, 2.044], [-1.927, 7.708, 3.406], [-5.781, 3.854, 3.406], [1.927, 3.854, 3.406], [1.927, 7.708, 3.406], [-1.927, 3.854, 3.406], [0.0, 3.854, 4.769], [0.0, 7.708, 4.769], [-3.854, 3.854, 4.769], [-3.854, 7.708, 4.769], [-3.854, 11.561, 4.769], [0.026, 5.764, 6.088], [-0.012, 9.654, 6.137], [-3.851, 5.771, 6.132], [-3.819, 9.644, 6.113], [-0.036, 1.936, 6.179], [1.962, 5.732, 7.42], [-1.874, 5.718, 7.448], [-1.923, 9.712, 7.525], [-5.782, 5.756, 7.516], [-1.996, 2.039, 7.575], [-1.894, 7.69, 8.676], [1.883, 7.651, 8.783], [1.891, 3.85, 8.898], [-1.914, 3.945, 9.001], [-5.78, 3.898, 9.007], [-3.719, 7.237, 10.02], [-0.102, 7.519, 10.168], [-0.139, 0.646, 10.132], [-3.749, 4.632, 10.422], [-0.059, 3.38, 10.533], [2.23, 5.733, 10.804], [-3.519, 1.866, 11.291], [-5.91, 3.304, 11.802], [-3.332, 8.678, 11.914], [-1.306, 1.052, 12.667], [-4.204, 6.399, 12.809], [-0.836, 7.769, 12.921], [-1.868, 5.428, 12.748], [1.553, 6.481, 13.109], [0.306, 4.238, 13.216], [-3.132, 3.319, 13.37], [-6.598, 5.519, 13.4], [-1.771, 10.023, 14.106], [-0.759, 2.421, 15.506], [-4.969, 4.512, 15.451], [-2.864, 8.298, 15.619], [1.017, 6.385, 15.576], [-5.669, 7.426, 15.723], [0.172, 9.222, 15.787], [-3.91, 11.152, 15.874], [-1.902, 5.387, 15.543], [-6.628, 5.382, 18.016], [-2.884, 3.551, 17.916], [-4.796, 9.268, 18.084], [-0.894, 7.299, 17.954], [1.974, 8.371, 18.137], [-1.865, 10.173, 18.111], [0.041, 4.39, 17.975], [-3.779, 6.402, 18.012], [-3.787, 11.212, 20.349], [0.045, 9.269, 20.356], [-5.724, 7.336, 20.357], [-1.869, 5.413, 20.337], [-0.912, 2.554, 20.339], [-4.738, 4.456, 20.364], [1.0, 6.37, 20.341], [-2.817, 8.29, 20.35], [-6.72, 5.47, 22.673], [-2.783, 3.469, 22.657], [-4.701, 9.265, 22.575], [-0.971, 7.34, 22.745], [1.929, 8.279, 22.556], [-1.866, 10.275, 22.646], [0.078, 4.494, 22.668], [-3.786, 6.309, 22.667]]}}], "notes_on_the_results": {"notes": ["in cells 1 and 2 the two interfaces together are rich in the semiconductor's anions, as the search could choose among a face's endings and add atoms; a real contact with fewer to draw on could have another barrier", "in all of its cells the two crystals have mixed, so the interface isn't abrupt: the barrier there is that of the mixed layer found, and not of the contact's own crystal and face, and the interface energy includes the heat of that reaction, as far as this thin cell and short search let it go", "the search could add or remove atoms at the chemical potentials given, as if from a reservoir, and the interface energy includes what that gained; had the two crystals been their only source, with pure elements left over, the same cells would give −0.31 J/m², or less if those elements reacted in turn"]}, "run_times": ["structure search with the learned potential PET-MAD, 2 runs (139 to 171 atoms): 696 to 777 s each on 16 vCPUs (AMD EPYC).", "r²SCAN relaxation in our DFT code, 2 runs (139 to 171 atoms): 383 to 564 s each on 16 vCPUs (Intel Xeon).", "r²SCAN single point in our DFT code (171 atoms): 1,100 s on 16 vCPUs (AMD EPYC).", "r²SCAN single point in our DFT code (139 atoms): 385 s on 16 vCPUs (Intel Xeon)."]}